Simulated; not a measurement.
{"formula": "MgCdSe2", "space_group": "P3m1", "property": "point defect", "of": {"defect": "Li on Mg's site"}, "method": {"name": "r²SCAN+rVV10 supercell at one k-point, searched from several starting structures in PBEsol, corrected for its size, and set against HSE06's band edges", "program": "VASP 6.6.1, with our DFT code for the band edges and the permittivity, and pydefect 0.10.1 for the correction", "known_error": "Twenty-four acceptors' levels were 0.26 eV from measured ones on average, and mostly too deep; formation energies were 0.5 eV off for Schottky and Frenkel pairs, nearly all in halides, and a like calculation of neutral oxygen vacancies was 0.8 eV off."}, "notes": ["Charges from +1 to −1 were calculated, in a supercell of 48 atoms whose images lie 11.0 Å apart. There, at one mean-value k-point, away from Γ, VASP relaxed nine defect structures with PBEsol, and then, with r²SCAN+rVV10, the best at each charge that the defect held. A relaxation stops, often at its first step in the second functional, once it is predicted to gain under 4 meV more in the first or 8 meV in the second, and that gain is counted. One that runs out of steps may have up to 50 meV left. The size correction (after Kumagai and Oba) uses a static permittivity of 7.8 to 8.2 by axis.", "Only the nearest neighbours are listed, so longer bonds may be left out.", "The remaining notes are on the crystal's structure and ground state.", "The gap in r²SCAN+rVV10 is typically 20 to 30% too narrow, by our tests."], "caution": "Some of these results are doubtful; see the notes after them.", "structure": {"cell": {"a": 4.262, "c": 6.922}, "sites": [["Mg", "1a", 0, 0, 0], ["Cd", "1b", "1/3", "2/3", 0.4932], ["Se", "1a", 0, 0, 0.6285], ["Se", "1b", "1/3", "2/3", 0.1111]], "relaxed_in": "r²SCAN+rVV10", "starting_structure": "a calculated one from the Open Quantum Materials Database"}, "values": {"stable_charges": null, "transition_levels": null, "formation_energy_with_fermi_level_at_valence_band_top_eV": null, "formation_energy_with_fermi_level_in_mid_gap_eV": null}, "ground_state": {"method": "r²SCAN+rVV10", "program": "our DFT code", "energy_above_hull_meV_per_atom": 13, "magnetic_order": "none"}, "notes_on_the_results": {"notes": ["The band edges are HSE06's, by our DFT code, 2.4 eV apart. Aligned by the mean electrostatic potential, HSE06's valence-band top lies 0.30 eV below r²SCAN+rVV10's, and its conduction-band bottom 0.18 eV above r²SCAN+rVV10's, whose gap is 1.88 eV with the supercell's settings. Unless it is said below, a deep level stays put while those edges move, so its depth changes by that edge's shift.", "The defect's levels aren't settled, since at a charge of +1 the whole cell rearranged. Started from the same rearrangement, the perfect supercell gains nothing that matters in PBEsol, so the rearrangement is the defect's own, and reaches too far for this cell.", "The study goes on without counting those runs of the defect, so none of the numbers below is settled. As the Fermi level rises through the gap, the defect's charge goes from 0 to −1. (0/−1) lies 0.44 eV above the valence-band top and 1.93 eV below the conduction-band bottom: its hole traps itself on a single Se (one with 3 Cd and 1 Li neighbours). That comes from the closed shell's own orbital, counted from the band edge, which avoids the self-interaction that spreads such a carrier. This level moves with that edge, so HSE06's shift is no part of its depth.", "At a charge of −1, it has 4 Se at 2.54 Å, where Mg had 4 Se at 2.58 Å. At a charge of 0 the defect has the trapped hole. 65% of its orbital is on one Se, with 6% on another Se nearby. The first Se's bond to Li, of 2.54 Å, lengthens by 0.66 Å, and its 3 bonds to Cd, of 2.61 Å, lengthen by 0.07 Å. The Se moves 0.47 Å relative to those neighbours.", "Formation energy, not settled: 0.26 eV with the Fermi level in mid-gap (1.00 eV at the valence-band top and −0.92 eV at the conduction-band bottom), under the conditions of growth that favour the defect most, with chemical potentials, counted from the elements at 0 K, of −2.10 eV for Li and −2.88 eV for Mg, in equilibrium with solid MgSe from the Materials Project, solid Li₂Se from the Materials Project and solid MgSe₂ from the Materials Project. Where the energy is below zero, the defect would form until it had moved the Fermi level. These energies put the crystal 13 meV per atom above its competing phases of other formulas, which is within the functional's error, so it is taken as level with them, which narrows the chemical potentials' range or fixes them.", "At a charge of 0 the defect can capture an electron from the conduction-band bottom, which frees 1.93 eV. Its luminescence isn't settled, since its levels aren't, so these numbers are only for information. The atoms then move, by 5.7 amu^½ Å in mass-weighted distance, and give 0.60 eV to phonons, so the emission peaks at 1.33 eV. Of that relaxation, 0.09 eV is the correction for the cell's size, mostly for the ions' polarisation beyond it. The motion and its forces are only those within the cell. By the forces that set off that motion, the phonons' mean energy is 19 meV, and so the Huang–Rhys factor is 32. That makes the band 0.25 eV wide at half its height in the cold, and 0.42 eV at 300 K. The two states' parabolas cross 0.73 eV up, which is the classical barrier to capture without light. Any error in HSE06's gap passes into these energies.", "At a charge of +1 at least one starting structure didn't settle, or rearranged the whole cell, and is left out.", "These further numbers aren't settled. A state at a charge of +1 isn't counted, since the whole cell rearranged. If it is counted, then by r²SCAN+rVV10's own states, at +1 and −1, without the trapped one, (+1/−1) lies 0.01 eV above the valence-band top."]}, "run_times": {"this_property": ["Our DFT code, r²SCAN single point, 2 runs (4 atoms): 7 s (108 k-points) and 9 s (450 k-points) on 4 vCPUs (AMD EPYC).", "Our DFT code, r²SCAN single point with band energies, 2 runs (4 atoms, 108 k-points): 6 s (bands at 3 k-points) and 8 s (bands at 69 k-points) on 4 vCPUs (AMD EPYC).", "Our DFT code, HSE06 single point (4 atoms, 108 k-points): 12 s on 16 vCPUs (Intel Xeon).", "Our DFT code, r²SCAN single point with band energies (4 atoms, 240 k-points, bands at 4 k-points): 10 s on 4 vCPUs (Intel Xeon).", "Our DFT code, r²SCAN DFPT Γ-point phonons, permittivity and Born charges with their ground state (4 atoms, 196 k-points, further k-points of its own for the field's response): 58 s on 4 vCPUs (Intel Xeon).", "pydefect, finite-size charge corrections, 18 runs: 1 to 3 s each on 4 vCPUs (AMD EPYC), summing to 36 s.", "Its runs, timed or not, include those on the perfect crystal, and any on an element, but not those behind its hull of competing phases."]}}